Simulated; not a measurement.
{"material": "amorphous SiO₂/largely crystalline HfO₂ with an oxide layer of Sr, at 10.9×10¹⁴ cations/cm²", "family": "thinner and thicker dipole layers between amorphous silica and largely crystalline hafnia", "design": {"dopant": "Sr", "codopant": null, "share": 50, "cations": 12}, "added_cations_1e14_per_cm2": {"Sr": 10.88}, "method": "Learned potentials made this structure. NEP89 quenched the two films, and PET-MAD relaxed them, and then, with every mass set to 25 u, melted the middle of the stack at 5000 K, held it at 3200 K for 4.5 ps, cooled it to 1400 K in 9 ps and then to 100 K, and relaxed it. r²SCAN at 500 eV (PAW, Γ point, dipole correction) then relaxed it for up to 12 steps, towards 0.12 eV/Å. Atoms tagged 0 stayed where the potentials put them, and those tagged 2 moved as one body. The undoped stacks' and crystalline oxides' values were calculated beforehand in the DFT code, with the same PAW files. A threshold shift is the vacuum step of a blank, which is the same stack with a layer of HfO₂, less this stack's. The blank's layer has as many cations as this one. What HSE06 adds to the blank is taken from a blank with eight. No cell was tested for whether bonds still join the silica to the hafnia.", "check_against_measurements": "At this dose the method failed its check. With La, Al and Y, mean shifts from the blank were 0.37 V off, where predicting no shift gives 0.29, though the three came out in the measured order. From the stack with no layer, which wasn't the check's zero, they were 0.20 V off. The measured values were interpolated or scaled from other doses, and the other elements and quantities are unchecked at this one. Measured with Sr alone, in other stacks: the most negative of five caps of unknown dose (Kirsch et al., Applied Physics Letters, 2008), whose shifts were 0.25 to 0.6 V in size (Sivasubramani et al., VLSI Symposium 2007).", "limits": "There is no silicon channel, gate metal or fixed charge, and the layer was put at the interface by hand. The potentials have no explicit long-range electrostatics. PET-MAD's energies favour large dipoles more than r²SCAN's do, so it probably exaggerates differences between layers. The slab's free faces can set its gap. The melt's height is fixed by an assumed volume for each oxide, which the added thickness mostly repeats.", "note": "This is one small glass. Its step scatters from glass to glass by 0.6 to 1.2 V, depending on the layer, so only the mean of many is a prediction. A state's shares are as the DFT code divides it among the atoms, and another division would give other shares.", "zero_of_the_shifts": "The blank only adds HfO₂ to HfO₂, which should shift nothing, yet its vacuum step lies 0.41 ± 0.05 V from that of the stack with no layer, for an unknown cause. So the zero of these shifts is unsure by about that much, and those from the blank were mostly more negative than the measured ones.", "threshold_shift_of_all_cells_V": {"mean": -1.608, "standard_error": 0.092, "cells": 128, "mean_from_the_stack_with_no_layer": -1.198}, "r2SCAN": {"vacuum_step_hafnia_less_silica_eV": 0.887, "slab_gap_eV": 3.252, "highest_filled_state_shares": {"O": 0.95, "Si": 0.0, "Hf": 0.05, "Sr": 0.0}, "lowest_empty_state_shares": {"O": 0.68, "Si": 0.2, "Hf": 0.01, "Sr": 0.11}, "threshold_shift_V": -2.286, "largest_force_left_eV_per_angstrom": 0.097, "dopants": {"Sr": {"effective_coordination_number": 5.39, "oxygen_bond_angstrom": 2.518, "share_of_its_oxygens_on_Si": 0.59, "share_of_its_oxygens_on_Hf": 0.44}}, "Si_O_Si_bridges": 41, "oxygens_on_one_Si": 14, "O_O_bonds": 0}, "structure_from_the_learned_potentials": {"cell_angstrom": [10.5, 10.5, 30.0], "elements": "O Si O O O Si Si Si Si O O Si O O Si O O Si O O O Si O O O O O Si Si Si O O O O O Si O Si O Si O O O Si Si O O O Si Si O O Si O Si O O O O O O Si O O Si O O O O O O Si Hf O O Hf O Hf O Hf O O Hf O Hf O O O O O Hf Hf Hf O O Hf O O O Hf O Hf O Hf O O O O Hf Hf Hf Hf O Hf O O O Hf O O O O O Hf O Hf O O O O Hf O O O O Hf O O O O O Hf O O Sr Sr O O Sr O Sr O O Sr O O O Sr Sr Sr Sr O O Sr O Sr O Sr", "tags": "000101101000011110101101111000110100010111000001100111101000011001010111222211211122221111112221221122221111221112222112212122111112211121222211111111111111111111111111", "positions_angstrom": [[9.705, 2.914, 5.089], [5.353, 4.503, 6.5], [2.316, 9.972, 5.614], [6.213, 3.582, 10.343], [0.91, 6.389, 7.429], [0.101, 8.161, 10.348], [6.657, 1.354, 13.039], [0.956, 6.766, 5.83], [2.284, 10.02, 15.528], [6.154, 0.969, 7.695], [7.594, 1.298, 5.527], [10.492, 2.656, 8.239], [0.578, 3.699, 7.144], [7.342, 8.654, 10.198], [4.899, 2.723, 10.816], [1.456, 7.46, 9.686], [2.244, 10.308, 10.222], [9.18, 1.547, 5.866], [7.856, 2.423, 13.242], [6.654, 5.392, 6.12], [10.302, 3.802, 13.991], [0.593, 8.331, 15.075], [1.204, 1.643, 8.617], [1.216, 9.722, 14.227], [5.458, 10.104, 9.837], [5.381, 1.928, 12.132], [6.619, 6.205, 9.888], [7.882, 5.614, 7.126], [3.874, 9.891, 6.15], [2.011, 6.292, 8.615], [9.34, 7.187, 9.941], [7.069, 0.077, 11.935], [5.508, 2.968, 5.983], [2.251, 1.034, 16.023], [10.183, 0.298, 5.516], [0.75, 9.684, 6.079], [4.953, 0.424, 5.448], [7.796, 7.275, 9.444], [9.308, 1.839, 7.464], [2.276, 4.451, 11.048], [10.293, 9.78, 9.868], [3.701, 3.695, 11.203], [0.666, 5.363, 5.007], [6.073, 1.426, 6.13], [3.725, 6.947, 6.313], [9.153, 5.271, 6.281], [5.13, 4.514, 8.121], [2.171, 4.946, 9.469], [9.983, 3.322, 11.111], [10.303, 4.247, 5.822], [4.221, 5.457, 5.855], [9.759, 3.307, 9.46], [1.172, 0.012, 9.08], [9.631, 1.772, 11.428], [6.349, 4.725, 9.229], [3.804, 10.355, 7.714], [8.889, 2.497, 15.709], [2.442, 7.147, 5.377], [4.506, 8.368, 6.075], [0.769, 9.697, 7.712], [0.193, 8.203, 5.613], [6.165, 9.4, 11.136], [5.258, 8.6, 12.146], [7.91, 7.113, 7.776], [4.909, 0.551, 8.664], [0.312, 8.254, 11.92], [7.689, 4.542, 8.347], [4.452, 1.868, 9.494], [3.37, 6.848, 7.909], [3.661, 9.283, 15.199], [1.156, 3.292, 11.311], [8.786, 3.326, 14.337], [0.832, 6.447, 24.554], [0.823, 2.445, 22.986], [0.831, 4.97, 23.17], [4.329, 1.193, 24.567], [9.265, 0.13, 17.742], [2.6, 10.123, 19.855], [2.581, 5.297, 24.987], [0.848, 2.254, 20.844], [6.109, 3.675, 16.889], [2.548, 1.074, 21.267], [6.079, 3.856, 23.46], [6.081, 0.045, 24.993], [0.828, 1.19, 24.566], [7.827, 10.224, 23.172], [5.98, 8.935, 21.221], [2.528, 3.61, 21.262], [2.598, 8.83, 21.375], [4.093, 8.737, 19.208], [6.084, 4.91, 15.404], [4.171, 2.352, 20.82], [7.83, 6.446, 24.557], [4.326, 7.694, 22.979], [0.829, 10.225, 23.165], [9.638, 4.939, 19.718], [2.578, 2.487, 24.941], [7.825, 2.447, 22.981], [3.971, 3.411, 19.156], [9.746, 10.08, 19.55], [6.082, 7.736, 24.934], [7.829, 1.195, 24.565], [4.33, 10.221, 23.178], [2.579, 3.855, 23.465], [9.638, 3.622, 21.366], [1.05, 0.864, 19.25], [4.352, 0.753, 19.5], [6.114, 6.4, 20.914], [6.079, 9.108, 23.462], [9.578, 9.111, 23.451], [5.96, 9.862, 19.309], [2.489, 4.901, 19.259], [8.267, 3.467, 19.188], [4.33, 6.441, 24.562], [2.573, 7.739, 24.932], [9.572, 2.491, 24.943], [7.825, 7.696, 22.972], [0.836, 7.419, 20.869], [2.554, 6.302, 21.004], [9.58, 5.302, 24.984], [4.329, 4.97, 23.171], [0.732, 6.118, 19.215], [9.58, 7.742, 24.922], [4.319, 7.341, 20.782], [4.326, 2.443, 22.981], [2.578, 9.107, 23.457], [4.117, 6.15, 19.057], [0.72, 3.532, 19.25], [8.201, 6.251, 19.048], [7.913, 8.907, 19.415], [7.852, 7.449, 20.835], [9.581, 0.047, 24.982], [6.08, 5.295, 24.985], [9.616, 8.826, 21.33], [0.912, 8.858, 19.41], [7.904, 2.358, 20.798], [2.575, 0.045, 24.985], [6.04, 3.254, 21.23], [7.829, 4.974, 23.169], [0.832, 7.696, 22.968], [6.076, 2.488, 24.936], [9.578, 3.858, 23.466], [7.006, 1.028, 19.645], [9.577, 6.294, 21.224], [8.127, 7.968, 17.199], [8.264, 0.825, 9.792], [4.357, 4.34, 14.77], [1.417, 8.887, 16.442], [0.984, 0.632, 12.185], [7.868, 4.72, 14.45], [2.013, 4.744, 14.561], [2.169, 5.606, 12.132], [2.453, 4.772, 17.213], [0.232, 1.999, 17.191], [9.221, 4.594, 11.582], [5.97, 6.784, 16.02], [9.566, 1.112, 20.863], [6.14, 4.788, 19.075], [2.721, 7.909, 12.357], [3.602, 7.354, 17.057], [5.891, 8.999, 14.738], [6.233, 0.793, 14.461], [6.225, 9.626, 17.346], [9.666, 6.213, 13.137], [9.523, 8.116, 15.15], [7.275, 1.415, 16.976], [1.368, 7.05, 14.472], [3.865, 2.802, 16.803]]}, "structure_after_r2SCAN": {"cell_angstrom": [10.5, 10.5, 30.0], "elements": "O Si O O O Si Si Si Si O O Si O O Si O O Si O O O Si O O O O O Si Si Si O O O O O Si O Si O Si O O O Si Si O O O Si Si O O Si O Si O O O O O O Si O O Si O O O O O O Si Hf O O Hf O Hf O Hf O O Hf O Hf O O O O O Hf Hf Hf O O Hf O O O Hf O Hf O Hf O O O O Hf Hf Hf Hf O Hf O O O Hf O O O O O Hf O Hf O O O O Hf O O O O Hf O O O O O Hf O O Sr Sr O O Sr O Sr O O Sr O O O Sr Sr Sr Sr O O Sr O Sr O Sr", "tags": "000101101000011110101101111000110100010111000001100111101000011001010111222211211122221111112221221122221111221112222112212122111112211121222211111111111111111111111111", "positions_angstrom": [[9.705, 2.914, 5.089], [5.353, 4.503, 6.5], [2.316, 9.972, 5.614], [6.176, 3.553, 10.338], [0.91, 6.389, 7.429], [0.102, 8.123, 10.331], [6.508, 1.212, 12.991], [0.956, 6.766, 5.83], [2.275, 9.683, 15.306], [6.154, 0.969, 7.695], [7.594, 1.298, 5.527], [10.492, 2.656, 8.239], [0.578, 3.699, 7.144], [7.342, 8.631, 10.143], [4.845, 2.699, 10.782], [1.461, 7.451, 9.669], [2.201, 10.308, 10.253], [9.18, 1.547, 5.866], [7.691, 2.286, 13.161], [6.654, 5.392, 6.12], [10.275, 3.377, 13.692], [0.567, 8.003, 15.081], [1.204, 1.643, 8.617], [1.064, 9.381, 14.162], [5.46, 10.09, 9.809], [5.287, 1.812, 12.041], [6.614, 6.184, 9.885], [7.882, 5.614, 7.126], [3.874, 9.891, 6.15], [2.011, 6.292, 8.615], [9.346, 7.142, 9.924], [7.0, -0.044, 11.925], [5.508, 2.968, 5.983], [2.278, 0.713, 15.704], [10.183, 0.298, 5.516], [0.75, 9.684, 6.079], [4.953, 0.424, 5.448], [7.804, 7.238, 9.44], [9.308, 1.839, 7.464], [2.212, 4.394, 10.984], [10.272, 9.74, 9.854], [3.662, 3.689, 11.156], [0.666, 5.363, 5.007], [6.073, 1.426, 6.13], [3.725, 6.947, 6.313], [9.153, 5.271, 6.281], [5.13, 4.514, 8.121], [2.154, 4.917, 9.413], [9.932, 3.258, 11.111], [10.303, 4.247, 5.822], [4.221, 5.457, 5.855], [9.74, 3.292, 9.443], [1.155, 0.014, 9.094], [9.548, 1.701, 11.355], [6.349, 4.702, 9.238], [3.804, 10.355, 7.714], [8.869, 2.176, 15.539], [2.442, 7.147, 5.377], [4.506, 8.368, 6.075], [0.769, 9.697, 7.712], [0.193, 8.203, 5.613], [6.131, 9.307, 11.081], [5.231, 8.432, 12.021], [7.91, 7.113, 7.776], [4.909, 0.551, 8.664], [0.292, 8.202, 11.901], [7.689, 4.542, 8.347], [4.413, 1.867, 9.444], [3.37, 6.848, 7.909], [3.557, 8.91, 14.762], [1.108, 3.231, 11.232], [8.768, 3.064, 14.214], [0.622, 5.814, 24.214], [0.613, 1.812, 22.646], [0.621, 4.337, 22.83], [4.12, 0.56, 24.226], [9.117, -0.41, 17.417], [2.409, 9.518, 19.526], [2.371, 4.663, 24.646], [0.653, 1.645, 20.517], [6.059, 3.381, 16.549], [2.344, 0.464, 20.935], [5.869, 3.223, 23.12], [5.872, -0.588, 24.652], [0.618, 0.557, 24.226], [7.618, 9.59, 22.832], [5.773, 8.329, 20.88], [2.325, 3.004, 20.908], [2.409, 8.208, 21.022], [3.918, 8.15, 18.845], [6.048, 4.605, 15.081], [3.965, 1.752, 20.49], [7.62, 5.813, 24.216], [4.116, 7.06, 22.638], [0.62, 9.592, 22.824], [9.435, 4.332, 19.368], [2.368, 1.854, 24.6], [7.615, 1.813, 22.64], [3.785, 2.809, 18.803], [9.554, 9.487, 19.225], [5.872, 7.103, 24.594], [7.619, 0.561, 24.224], [4.121, 9.588, 22.837], [2.37, 3.221, 23.124], [9.438, 3.016, 21.015], [0.864, 0.256, 18.934], [4.173, 0.149, 19.219], [5.911, 5.812, 20.609], [5.869, 8.475, 23.122], [9.369, 8.478, 23.11], [5.768, 9.292, 18.987], [2.305, 4.311, 18.949], [8.062, 2.837, 18.84], [4.12, 5.808, 24.221], [2.363, 7.106, 24.591], [9.362, 1.857, 24.602], [7.615, 7.063, 22.631], [0.625, 6.802, 20.53], [2.352, 5.687, 20.647], [9.371, 4.668, 24.644], [4.119, 4.337, 22.831], [0.528, 5.508, 18.864], [9.37, 7.108, 24.581], [4.122, 6.757, 20.453], [4.116, 1.809, 22.641], [2.368, 8.474, 23.116], [3.938, 5.561, 18.728], [0.536, 2.931, 18.909], [7.991, 5.655, 18.723], [7.709, 8.325, 19.084], [7.656, 6.849, 20.509], [9.371, -0.587, 24.642], [5.87, 4.661, 24.644], [9.406, 8.207, 20.983], [0.698, 8.247, 19.083], [7.716, 1.759, 20.493], [2.365, -0.589, 24.645], [5.837, 2.647, 20.895], [7.619, 4.34, 22.829], [0.622, 7.062, 22.627], [5.867, 1.854, 24.595], [9.368, 3.225, 23.125], [6.818, 0.442, 19.347], [9.373, 5.672, 20.88], [7.936, 7.378, 16.927], [8.206, 0.765, 9.75], [4.323, 4.045, 14.422], [1.49, 8.626, 16.364], [0.734, 0.384, 12.228], [7.989, 4.526, 14.396], [1.943, 4.365, 14.405], [2.04, 5.54, 12.06], [2.315, 4.249, 16.871], [0.189, 1.44, 16.924], [9.102, 4.525, 11.5], [5.838, 6.444, 15.717], [9.371, 0.509, 20.531], [5.947, 4.205, 18.833], [2.724, 7.784, 12.452], [3.462, 6.791, 16.754], [5.849, 8.779, 14.624], [6.025, 0.644, 14.385], [6.079, 9.209, 17.022], [9.719, 6.021, 13.092], [9.509, 7.739, 15.094], [7.232, 1.073, 16.87], [1.378, 6.725, 14.518], [3.877, 2.408, 16.412]]}, "run_times": ["melt and quench of 2 cells with the learned potential PET-MAD, 64 runs (168 atoms): 3,206 to 5,577 s each on 4 vCPUs (AMD EPYC, Intel Xeon).", "r²SCAN relaxation, 128 runs (168 atoms): 98 to 1,326 s each on 16 vCPUs (AMD EPYC, Intel Xeon).", "HSE06 single point, 4 runs (168 atoms): 426 to 1,154 s each on 16 vCPUs (AMD EPYC, Intel Xeon)."]}